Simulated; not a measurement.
{"film": "amorphous In–Ga–Zn oxide (In:Ga:Zn = 5:1:3)", "defect": "a proton", "series": "Protons in whole cells of amorphous In–Ga–Zn oxides, from film to film", "method": "Plane-wave PAW DFT in our DFT code, at the one k-point (¼, ¼, ¼) and at the film's own fixed lattice. r²SCAN found the structures, with the middle of a smooth cutoff at 330 eV in the searches and then at 540 eV. HSE06, DD-PBE0 and HISS are single points at those structures, at 510 eV. DD-PBE0 has 1/ε∞ = 0.255 of exact exchange, by the film's calculated ε∞, and HISS is a double range-separated hybrid. An even number of electrons was relaxed without spin, and then tested for a lower magnetic state in r²SCAN, but not in the hybrids. \"HSE06, relaxed\" has each structure converged again in HSE06. The search alone was at the k-point (½, ½, ½). A site is named by the metals about its O in the perfect film. The proton was relaxed from three starts on every O, and from more on the lower ones, with no anneal of the film. The hydride was relaxed in holes throughout the cell, and again about the lowest. A minimum or a hop wasn't kept if its atoms that move over 0.5 Å are 20 or more, and form a chain across the cell, and so join their own images. A glass can relax for good when it's disturbed. So at low or limiting minima the defect was undone and the film relaxed, and any gain of over 0.05 eV was added back there, and at each minimum that is nearer to that film than to the first. That test can miss a gain, so a low site may still owe some of its depth to one. It can also find a gain that a form hadn't taken, which puts that form too high. At −1, H was also searched throughout the cell as a hydroxyl beside two electrons that metals trap, mostly by drawing two metals together as the O between them made way. That search was at (¼, ¼, ¼), and passed over any form whose undoing left the glass itself lower. Each such form has its own correction for images. It had no hops, so how fast it arises is unknown. The table's energies are r²SCAN single points at 540 eV on the search's structures. An O's lowest minimum may also be one that the search for hops came upon, and the low sites were searched hardest. The cell's lowest were relaxed again at 540 eV. A linear fit of ours, of the hybrids' energies to interatomic distances, then picked any further minima of charge +1 that a hybrid might put under the lowest, and up to three of those were converged too. One was passed over if it lay in another relaxed film, or if its own or a neighbour's undoing showed a gain in r²SCAN, or by that fit one of over half its depth in a hybrid. No value is the fit's. A formation energy has the Fermi level at the same method's conduction edge, with the atoms at rest, counts O from ½O₂ and H from ½H₂, and has Kumagai and Oba's correction for a charge's images, as the mean over the cell's converged structures at that charge. The level is the Fermi level at which the lowest forms that were found at the two charges tie, wherever they lie in the cell. It's counted from that edge, so one in the gap is negative. Lengths, charges and harmonic wavenumbers are r²SCAN's. In, Ga and Zn count as bonded to O within 2.65, 2.35 and 2.5 Å, and to H within 2.45, 2.2 and 2.25. A bond to O is broken or made if it passes that by 0.15 Å on both sides.", "film's_making": "The film is modelled by 6 cubic, periodic and stoichiometric cells of 168 atoms, with no surface and no hydrogen of their own. A learned potential cooled each from a melt, at 10 K/ps from 1,900 to 700 K, at no pressure. 2 more of this film's cells were dropped for beginning to crystallise. r²SCAN relaxed the cells to zero pressure, though a cube keeps a shear stress of about 1 GPa, and aged them: it put a vacancy (neutral, and +2) or a proton at each O, or a hydride beside each metal atom, relaxed, undid that and relaxed again, and kept any form that was over 0.04 eV lower with no O–O or metal–metal bond. A wider search can still find lower ones. A sputtered or ALD film isn't made so, and its structure may differ.", "known_errors": "In six cells of different compositions, r²SCAN's search for the proton went on with more starts at every O and about 70% more hops, which lowered the lowest site in one, by 0.06 eV. An anneal by a learned potential, of 32 ps at up to 900 K, then led to a deeper site in two, by 0.12 and 0.18 eV (9 and 15% of the long-range barrier), or in all six, by up to 0.5, if changes that span the cell count. None of those cells was of lowered density. Some of a site's depth in a hybrid may be a gain of the film's that r²SCAN lacks. The remaining tests were of defects at single sites in such films. Forms in five compositions were relaxed again in cells eight times as large, in r²SCAN at the lower cutoff and with no new search. Some bare vacancies then gave their electrons to the band, and fell by 0.4 to 1.5 eV (30% of r²SCAN's gap or more), so the small cell can hold forms that a film wouldn't. They were all three neutral ones whose filled level lay within 0.3 eV of the conduction edge, three of 13 from there to 0.7, and seven of nine at +1 within 0.6, but none of 13 deeper forms. With electrons kept at the defect, 39 levels moved by 0.05 eV (root mean square; 4% of that gap), and 81 formation energies by 0.06, but 20 others, in which more than five atoms move over 0.5 Å, by 0.18 (15%). At the same structures, 16 r²SCAN levels differed in VASP by 0.04 eV, and 40 formation energies by 0.07 (root mean squares; 3 and 5% of the gap). From each method's conduction edge, 29 levels lay on average 0.57 eV higher in r²SCAN than in the RPA with G₀W₀'s edge, and 0.40 higher in HSE06 (19 and 14% of G₀W₀'s gap). DD-PBE0's and HISS's differed from the RPA's by 2 and 5% of it (root mean squares), though their gaps are 17% wider. Those tests were made before the hydroxyl was searched at −1. With about twice the starts its energy stayed within 0.05 eV at 17 of 24 sites, fell at six, by up to 0.3 eV (about 25% of r²SCAN's gap), and rose at one, by 0.4. A site then also starts from the whole cell's other minima, which lowered about one in eight, by a median of 0.3 eV and up to 1.2. Others may be missed by as much. In cells eight times as large, 20 forms with two electrons trapped beside one H were relaxed again too. Five of the nine whose filled level lay over r²SCAN's conduction edge or within 0.3 eV of it gave them to the band, but none of 11 deeper ones. With their electrons kept, their levels moved by 0.05 eV (root mean square; 3% of r²SCAN's gap). With the hydroxyl, 13 r²SCAN levels differed in VASP by 0.02 eV (2% of the gap), and 11 lay on average 0.57 eV over the RPA's, HSE06's 0.36 over, DD-PBE0's 0.04 under and HISS's 0.06 over (19, 12, 1 and 2% of G₀W₀'s gap). The correction for images puts its whole charge at the H, which by a model of two point charges lowers its level by about 0.02 eV.", "lab_check": "We found no measured thermodynamic level or formation energy of this defect in an amorphous film, so those and their trends with composition are unchecked. r²SCAN and HSE06 make H a shallow donor in crystalline ZnO, In₂O₃ and β-Ga₂O₃, as H or muonium is observed to be, while DD-PBE0 and HISS put its (+1/−1) level 0.3 eV under β-Ga₂O₃'s conduction edge. In dense amorphous InGaZnO₄ each method makes the lowest H⁺ stabler than the lowest H⁻ up to the conduction edge, in all eight cells, and in HSE06 no neutral atom was stable at any of 58 sites, as measured carriers and muons imply. A hydroxyl beside two trapped electrons, which was searched after that check, is stabler than the cell's lowest H⁺ at the edge in one of them in DD-PBE0 and HISS, and in none in r²SCAN or HSE06. With no bar set, H⁻'s filled level there (at the 50 or so sites where it stood out from the valence band) was on average 27% shallower in HSE06 than a measured state that grows with H but may be OH's, and 3 to 6% deeper in HISS and DD-PBE0. Five of hydrogen's harmonic wavenumbers in crystalline ZnO and In₂O₃ were 5.3% from measured ones in r²SCAN (root mean square, with the stretches' anharmonicity taken out), which just misses our bar of 5%. HSE06's gap of amorphous InGaZnO₄ is 21% under measured ones, and DD-PBE0's and HISS's are 8 to 9% over.", "cell": {"name": "cell 2", "atoms": "In40 Ga8 Zn24 O96", "side_Å": 12.97, "film's_density_g/cm³": 6.31, "defects_per_cm³": "5e+20"}, "table_in_r²SCAN": {"columns": "the O and its metals; and at its lowest minimum, H's distances to that O and to the next in Å, the furthest move of an atom of the film in Å, and the energy. Energies are in eV, over the table's lowest.", "rows": ["72 In3Zn2 0.999 1.66 1.6 1.19", "73 Ga2Zn2 1.003 1.71 1.2 1.44", "74 In3Zn 0.985 1.67 0.5 1.21", "75 In2Zn 1.003 1.61 0.9 0.90", "76 InZn3 1.040 1.50 0.8 0.89", "77 In2Zn3 0.978 2.05 1.1 1.08", "78 In2Zn2 0.985 1.96 0.4 1.64", "79 InGaZn 1.001 1.69 0.4 0.76", "80 In3Ga 0.990 1.94 0.7 1.63", "81 In3 0.980 2.24 0.7 0.89", "82 InZn2 1.027 1.51 0.7 0.81", "83 In2Ga 1.003 1.76 0.5 1.51", "84 In3 0.971 2.17 1.0 1.36", "85 In2Ga 0.967 2.61 0.5 0.85", "86 In3 1.008 1.57 0.6 0.57", "87 In3Zn 1.016 1.54 0.6 1.19", "88 In4 0.984 1.81 0.7 1.83", "89 In2GaZn 0.985 1.71 1.7 1.48", "90 In2Zn2 0.979 2.09 1.1 0.92", "91 InZn3 0.989 1.88 0.6 1.14", "92 In2Ga 0.977 2.31 1.3 1.47", "93 Ga2Zn 0.990 1.79 0.3 1.35", "94 In3Zn 1.002 1.69 1.0 0.36", "95 In3Zn2 0.972 2.00 1.0 1.42", "96 In3Zn 1.017 1.55 1.1 0.89", "97 In3Zn2 0.975 2.03 0.5 1.13", "98 In2Zn2 0.987 1.72 0.5 1.06", "99 In2Ga 0.987 2.03 0.4 1.15", "100 InGaZn 0.984 1.91 0.6 1.38", "101 In2Zn2 0.973 1.97 0.5 1.59", "102 In3Zn 1.006 1.60 0.5 1.46", "103 In3Zn 1.032 1.50 0.7 1.26", "104 GaZn3 0.976 2.04 1.4 1.08", "105 In3Zn 0.976 2.18 0.6 1.72", "106 In4 0.974 2.19 0.6 1.39", "107 InGaZn 1.001 1.72 0.7 1.14", "108 In4 1.006 1.69 1.5 0.98", "109 In3Zn 1.000 1.65 0.7 1.28", "110 In2Zn2 0.977 2.19 0.6 1.47", "111 In2Zn2 0.995 1.79 0.7 0.76", "112 In3Zn 0.987 1.87 0.5 1.63", "113 In2GaZn 0.975 2.38 1.1 1.47", "114 In3 0.972 2.38 0.2 0.57", "115 In2GaZn 0.976 2.40 0.4 2.48", "116 In3Ga 1.048 1.49 0.7 1.57", "117 In3Zn 0.971 2.32 0.8 1.09", "118 In3 0.982 1.93 0.3 0.64", "119 In3 0.983 1.89 0.6 1.35", "120 In3Zn 1.032 1.52 0.7 1.55", "121 In4 0.975 2.26 0.4 1.34", "122 GaZn2 0.967 2.49 1.8 0.72", "123 In3Zn 0.976 2.09 1.0 1.39", "124 In3 0.992 1.82 0.4 1.06", "125 InGa2 0.989 1.97 0.6 1.26", "126 In3Zn 0.964 2.13 1.2 1.41", "127 InGaZn 0.990 2.02 0.9 1.37", "128 In2Zn2 0.970 2.35 0.5 1.21", "129 In4 1.021 1.49 1.6 0.00", "130 In2Zn2 0.980 1.83 0.8 1.09", "131 In3 0.977 2.01 1.7 1.04", "132 In3Zn 1.004 1.68 0.6 1.78", "133 In4 0.963 2.23 0.8 1.62", "134 In3Zn 0.991 1.99 0.8 1.23", "135 In4 0.973 2.31 0.9 1.54", "136 In2Zn2 0.968 2.13 1.0 1.20", "137 In4 0.970 2.39 0.3 1.30", "138 GaZn2 0.978 2.15 0.6 0.93", "139 In3Zn 0.975 2.29 0.5 0.88", "140 In2Zn2 0.988 1.80 0.9 1.34", "141 In3 0.977 1.99 0.3 0.62", "142 In2Zn2 0.998 1.77 1.1 1.63", "143 In3Zn 0.993 1.83 0.7 1.84", "144 InGaZn2 0.977 2.06 0.9 0.97", "145 In2Zn2 0.996 1.87 0.5 1.09", "146 In3Zn 0.979 1.82 0.4 1.12", "147 In2Zn 0.990 1.70 0.5 0.51", "148 InZn2 0.996 1.64 1.2 0.44", "149 In3 1.016 1.55 1.1 1.03", "150 In3Ga 1.002 1.76 0.8 1.16", "151 GaZn2 0.986 1.99 0.5 1.77", "152 InGaZn2 0.976 2.02 0.6 1.80", "153 In2Zn2 0.984 1.92 0.6 1.97", "154 In2Ga 0.971 2.12 0.2 1.03", "155 In3Zn 0.984 1.80 0.5 1.04", "156 InZn3 0.978 1.99 1.3 0.78", "157 In3Zn 1.014 1.61 0.5 0.81", "158 InGaZn2 1.008 1.70 0.9 1.39", "159 In3 0.976 2.26 0.3 0.86", "160 InGaZn 1.067 1.40 1.1 1.06", "161 In2Zn2 0.997 1.65 0.7 1.01", "162 In3Zn 0.987 1.71 0.6 0.75", "163 InGa2Zn 1.046 1.55 0.7 2.17", "164 In3Zn 1.031 1.53 0.8 1.40", "165 In3Zn 0.971 2.79 0.8 1.29", "166 In3Zn 1.001 1.65 1.0 1.35", "167 In2Ga 1.029 1.52 1.0 0.96"], "mean_eV": 1.2, "standard_deviation_eV": 0.4, "mean_by_metals_eV": {"In3": "0.91 at 11 sites", "InZn3": "0.94 at 3 sites", "GaZn2": "1.14 at 3 sites", "InGaZn": "1.14 at 5 sites", "In2Ga": "1.16 at 6 sites", "In3Zn": "1.25 at 24 sites", "In3Zn2": "1.25 at 3 sites", "In4": "1.25 at 8 sites", "In2Zn2": "1.28 at 14 sites", "InGaZn2": "1.39 at 3 sites", "In3Ga": "1.45 at 3 sites", "In2GaZn": "1.81 at 3 sites"}}, "cell's_gap_eV": {"r²SCAN": 1.18, "HSE06": 2.23, "DD-PBE0": 2.97, "HISS": 3.12, "HSE06, relaxed": 2.28}, "lowest_at_charge_+1": [{"site": "O 129 (In4)", "its_metals_in_the_perfect_film_(and_how_many_O_each_has)": "In at 2.13 Å (6 O), In at 2.25 Å (5 O), In at 2.28 Å (6 O), In at 2.30 Å (6 O)", "hydrogen_is": "a hydroxyl", "hydrogen": [{"nearest_O_Å": 1.02, "next_O_Å": 1.5, "between_those_O_Å": 2.5, "nearest_O's_metals": "In at 2.17 Å (5 O), In at 2.19 Å (6 O), In at 2.41 Å (6 O)", "Bader_charge_e": 0.63}], "H's_wavenumbers_cm⁻¹": [2619, 1211, 1079], "film's_change": {"furthest_move": "O by 1.57 Å", "move_over_0.5_Å": "5 O, 3 Zn and 2 In", "bonds_broken": "3 In–O and 5 Zn–O", "bonds_made": "3 In–O and 4 Zn–O"}, "atoms_within_3.5_Å_xyz": "H 0.00 0.00 0.00; O 0.84 -0.38 0.44; O -1.35 0.54 -0.35; In 0.10 -2.27 1.25; In -0.73 1.96 -1.84; In -2.27 0.58 1.54; In 2.38 -1.37 -0.73; O 1.54 2.34 -0.64; In 2.19 1.47 1.20; In -2.35 -0.94 -1.54; O 0.93 -1.98 -2.09; O -1.57 -1.37 2.22; O -1.12 0.06 -3.02; O -1.55 -2.79 -0.56", "formation_energy_eV": {"r²SCAN": -1.86, "HSE06": -1.66, "DD-PBE0": -1.34, "HISS": -1.27, "HSE06, relaxed": -1.62}}], "lowest_H⁻_at_charge_−1,_from_172_starts": [{"hydrogen_is": "H on metal", "hydrogen": [{"nearest_O_Å": 2.709, "its_metals": "Zn at 1.62 Å (3 O), In at 1.89 Å (6 O)", "Bader_charge_e": -0.43}], "H's_wavenumbers_cm⁻¹": [1788, 686, 578], "film's_change": {"furthest_move": "O by 0.42 Å", "bonds_broken": "1 Zn–O", "bonds_made": "1 In–O"}, "atoms_within_3.5_Å_xyz": "H 0.00 0.00 0.00; Zn 0.42 -1.21 0.98; In 0.37 1.41 -1.20; O -1.77 -0.03 2.05; O 1.04 -0.31 -2.50; O -1.52 -2.35 -0.24; O 1.38 2.47 0.31; O -1.42 2.51 -0.36; O 1.30 -0.34 2.61; O 1.93 -2.23 0.04; Zn -2.74 -1.20 0.67; Zn 1.49 -2.09 -1.80; O -1.24 1.00 -2.76; In 2.17 1.53 1.93; In -2.81 1.68 1.06; O 0.01 -2.79 2.09", "formation_energy_eV": {"r²SCAN": 0.49, "HSE06": 0.37, "DD-PBE0": 0.04, "HISS": -0.07, "HSE06, relaxed": 0.34}}, {"hydrogen_is": "H on metal", "hydrogen": [{"nearest_O_Å": 2.531, "its_metals": "In at 1.97 Å (5 O), In at 1.98 Å (5 O)", "Bader_charge_e": -0.47}], "H's_wavenumbers_cm⁻¹": [1145, 1090, 712], "film's_change": {"furthest_move": "O by 1.71 Å", "move_over_0.5_Å": "1 O", "bonds_broken": "1 In–O and 1 Zn–O", "bonds_made": "1 In–O and 1 Zn–O"}, "atoms_within_3.5_Å_xyz": "H 0.00 0.00 0.00; In -1.70 0.81 0.59; In 0.47 -1.44 1.27; O -0.96 -2.34 -0.04; In -1.23 -1.43 -1.79; O 2.26 1.36 -0.37; O -1.12 -0.38 2.39; O -0.28 2.23 1.57; O 1.37 -1.31 -1.99; O -1.19 2.28 -0.98; In 0.74 2.82 -0.42; O -2.93 -0.31 -0.86; O -0.86 0.20 -3.00; O 1.64 -0.44 2.83; In 2.12 0.63 -2.49; O 2.24 -2.49 0.89", "formation_energy_eV": {"r²SCAN": 0.97, "HSE06": 0.81, "DD-PBE0": 0.47, "HISS": 0.37, "HSE06, relaxed": 0.78}}], "level_(+1/−1)_with_H⁻_alone_at_−1,_from_the_conduction_edge_eV": {"r²SCAN": 1.17, "HSE06": 1.01, "DD-PBE0": 0.69, "HISS": 0.6, "HSE06, relaxed": 0.98}, "methods_agree_on_its_sign": true, "lowest_hydroxyls_beside_two_trapped_electrons_at_charge_−1,_from_405_starts": [{"hydrogen_is": "a hydroxyl", "hydrogen": [{"nearest_O_Å": 0.993, "next_O_Å": 1.67, "between_those_O_Å": 2.65, "nearest_O's_metals": "Zn at 1.91 Å (4 O), In at 2.14 Å (7 O), In at 2.47 Å (4 O)", "Bader_charge_e": 0.62}], "trapped_electrons": {"of_the_highest_filled_level": "In with 4 O has 17% (and gains 0.58 e), In with 4 O has 15% (and gains 0.53 e)", "closest_of_those_metals": "In–In at 2.73 Å, against 3.41 in the perfect film"}, "H's_wavenumbers_cm⁻¹": [3111, 1055, 948], "film's_change": {"furthest_move": "O by 3.26 Å", "move_over_0.5_Å": "4 O, 1 In and 2 Zn", "bonds_broken": "5 In–O and 5 Zn–O", "bonds_made": "4 In–O and 2 Zn–O"}, "atoms_within_3.5_Å_xyz": "H 0.00 0.00 0.00; O -0.53 0.80 0.26; O 0.79 -1.46 -0.14; Zn 0.08 -1.26 -1.89; Zn -1.61 0.13 1.69; O -0.39 0.56 -2.48; In -1.00 2.37 -1.12; In 0.99 2.21 1.61; In 2.79 -1.04 0.84; O -0.24 1.01 2.92; O -1.45 -1.75 2.16; O 1.42 2.37 -1.54; In 0.28 -2.89 1.32; O 1.56 -1.43 2.45; O -3.05 -1.42 -0.33", "formation_energy_eV": {"r²SCAN": 0.33, "HSE06": 0.0, "DD-PBE0": -0.33, "HISS": -0.47, "HSE06, relaxed": -0.01}, "notes": ["The film doesn't go back once this form is undone, but in r²SCAN stays 1.72 eV over where it began, which could hide a gain of its own."]}, {"hydrogen_is": "a hydroxyl", "hydrogen": [{"nearest_O_Å": 0.985, "next_O_Å": 1.68, "between_those_O_Å": 2.64, "nearest_O's_metals": "Zn at 1.94 Å (4 O), In at 2.08 Å (6 O)", "Bader_charge_e": 0.61}], "trapped_electrons": {"of_the_highest_filled_level": "In with 4 O has 26% (and gains 0.78 e), In with 5 O has 10% (and gains 0.26 e)", "closest_of_those_metals": "In–In at 3.08 Å, against 3.71 in the perfect film"}, "H's_wavenumbers_cm⁻¹": [3267, 1156, 754], "film's_change": {"furthest_move": "O by 2.82 Å", "move_over_0.5_Å": "5 O", "bonds_broken": "5 In–O and 2 Zn–O", "bonds_made": "3 In–O and 2 Zn–O"}, "atoms_within_3.5_Å_xyz": "H 0.00 0.00 0.00; O -0.69 0.31 -0.63; O 1.21 -0.87 0.77; Zn -2.36 -0.51 -0.05; In 2.44 -0.07 -0.79; In -0.50 2.31 -1.17; In -0.35 -2.68 0.57; O 1.30 -1.02 -2.37; O 1.60 1.76 -1.66; O -1.88 -1.57 1.54; In 1.69 0.25 2.59; O -1.34 2.81 0.74; In -0.68 -2.06 -2.43; O -2.58 -1.08 -1.96; O 0.57 1.97 2.84", "formation_energy_eV": {"r²SCAN": 0.39, "HSE06": 0.28, "DD-PBE0": -0.03, "HISS": 0.2, "HSE06, relaxed": 0.24}, "notes": ["Here, in r²SCAN, the highest filled level lies over the conduction edge or within 0.3 eV of it, so in a larger cell the band may take its electrons.", "The film doesn't go back once this form is undone, but in r²SCAN stays 1.28 eV over where it began, which could hide a gain of its own."]}, {"hydrogen_is": "a hydroxyl", "hydrogen": [{"nearest_O_Å": 0.986, "next_O_Å": 1.76, "between_those_O_Å": 2.74, "nearest_O's_metals": "In at 2.12 Å (6 O), In at 2.18 Å (6 O)", "Bader_charge_e": 0.61}], "trapped_electrons": {"of_the_highest_filled_level": "In with 4 O has 21% (and gains 0.68 e), Zn with 3 O has 15% (and gains 0.32 e)", "closest_of_those_metals": "In–Zn at 2.65 Å, against 3.69 in the perfect film"}, "H's_wavenumbers_cm⁻¹": [3275, 1077, 750], "film's_change": {"furthest_move": "In by 0.97 Å", "move_over_0.5_Å": "1 In", "bonds_broken": "1 In–O and 1 Zn–O", "bonds_made": "1 In–O"}, "atoms_within_3.5_Å_xyz": "H 0.00 0.00 0.00; O -0.08 0.17 -0.97; O 0.26 -0.60 1.63; O -0.58 2.20 0.96; In -0.98 -2.16 0.70; O 2.17 -1.47 -0.09; In -0.37 2.31 -1.25; O -2.44 -0.47 1.12; In -1.13 0.71 2.52; In 2.77 0.52 -0.49; In -1.57 -0.33 -2.39; O 1.77 2.33 -0.84; O -2.18 -1.97 -1.20; In 1.62 -2.20 -2.00; O 0.10 -3.27 -0.98; In 1.36 2.73 1.56", "formation_energy_eV": {"r²SCAN": 0.59, "HSE06": 0.44, "DD-PBE0": 0.13, "HISS": 0.24, "HSE06, relaxed": 0.39}, "notes": ["Here, in r²SCAN, the highest filled level lies over the conduction edge or within 0.3 eV of it, so in a larger cell the band may take its electrons."]}], "that_level_with_the_lower_of_H⁻_and_a_hydroxyl_beside_two_trapped_electrons_eV": {"r²SCAN": 1.09, "HSE06": 0.83, "DD-PBE0": 0.51, "HISS": 0.4, "HSE06, relaxed": 0.8}, "methods_agree_on_that_one's_sign": true, "notes": ["The defect was undone at 77 minima of charge +1, and the film gained under 0.05 eV at each.", "The search for hydroxyls at −1 passed over 1 of its lowest traps."], "run_times": ["rough r²SCAN relaxations of a search, in our DFT code, 183 runs (168 to 169 atoms): 130 to 2,691 s each on 4 vCPUs (AMD EPYC, Intel Xeon).", "r²SCAN single points at the search's sites, with the search for lower states, in our DFT code, 4 runs (169 atoms): 87 to 132 s each on one H200.", "r²SCAN single points at the search's sites, with the search for lower states, in our DFT code (169 atoms): 11 s on one H100.", "r²SCAN relaxation and single point, in our DFT code, 4 runs (169 atoms): 13 to 18 s each on one H200.", "single points in HSE06, DD-PBE0, HISS, with the search for lower states, in our DFT code, 16 runs (168 to 169 atoms): 37 to 73 s each on one H200.", "HSE06 relaxation and single point, in our DFT code, 5 runs (168 to 169 atoms): 21 to 32 s each on one H200.", "r²SCAN relaxation and single point, in our DFT code, 6 runs (168 to 169 atoms): 154 to 700 s each on 8 vCPUs (AMD EPYC, Intel Xeon).", "rough r²SCAN relaxations of a search, in our DFT code (168 atoms): 31 s on 8 vCPUs (AMD EPYC).", "single points in r²SCAN, HSE06, DD-PBE0, HISS, with the search for lower states, in our DFT code (168 atoms): 128 s on one H200.", "single points in HSE06, with the search for lower states, in our DFT code (168 atoms): 43 s on one H200.", "the whole cell's rough r²SCAN force constants, by finite differences, in our DFT code, 12 runs (169 atoms): 126 to 196 s each on one H200.", "r²SCAN saddle search and single point, in our DFT code, 11 runs (169 atoms): 13 to 21 s each on one H200.", "HSE06 saddle search and single point, in our DFT code, 11 runs (169 atoms): 26 to 49 s each on one H200.", "the molecule H₂ in each method, in our DFT code (2 atoms): 44 s on one H200.", "r²SCAN saddle search and single point, in our DFT code, 5 runs (169 atoms): 254 to 635 s each on 8 vCPUs (AMD EPYC, Intel Xeon).", "single points in HSE06, DD-PBE0, HISS, with the search for lower states, in our DFT code, 8 runs (169 atoms): 42 to 59 s each on one H100.", "HSE06 saddle search and single point, in our DFT code, 5 runs (169 atoms): 31 to 41 s each on one H100.", "the whole cell's rough r²SCAN force constants, by finite differences, in our DFT code, 5 runs (169 atoms): 154 to 190 s each on one H100.", "r²SCAN force constants by finite differences, in our DFT code, 3 runs (169 atoms): 10 to 15 s each on one H200.", "HSE06 relaxation and single point, in our DFT code, 3 runs (169 atoms): 32 to 34 s each on one H100.", "r²SCAN force constants by finite differences, in our DFT code, 3 runs (169 atoms): 443 to 1,219 s each on 8 vCPUs (AMD EPYC, Intel Xeon)."]}